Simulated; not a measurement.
{"formula": "Ba2NiWO6", "space_group": "Fm-3m", "property": "relaxed structure and ground state", "method": {"name": "r²SCAN+U (U = 2.4 eV on Ni and 3 eV on W)", "program": "dft", "spin_orbit_shift_from": {"band gap": "r²SCAN+U+SOC"}, "in_general": "The crystal is relaxed with density functional theory in a plane-wave PAW code, using r²SCAN+U, with spin. That is r²SCAN, a meta-GGA functional, with Dudarev's U of 1.4 eV on Ti, 1 eV on V, 1 eV on Cr, 1.7 eV on Mn, 2.5 eV on Fe, 2.3 eV on Co, 2.4 eV on Ni, 2.7 eV on Mo and 3 eV on W. DFT starts from a learned potential's guess (PET-MAD or PET-OMat) where that lies near the starting structure, and from the starting structure too where the guess goes far. A few collinear magnetic orders are tried wherever a moment survives, and the relaxation keeps the starting symmetry unless such an order, or an order of the orbitals, lowers it. All this is at 0 K, for perfectly ordered crystals, without zero-point energy, spin–orbit coupling or long-range dispersion forces. Each U acts on the metal's d orbitals, made orthogonal to its neighbours' orbitals. Shinagawa et al. fitted the values to oxides' enthalpies and cathodes' voltages (2026, arXiv:2611.35542), and we refitted V's and Fe's to measured enthalpies, since theirs act on other orbitals and are too strong on these. With a U the d electrons can settle in several states. So where a magnetic ion's electrons have a choice of orbitals, or a magnet has little or no gap, the DFT code searches for the lowest state within the cell. Where its orbitals have less symmetry than the crystal, the atoms are free to follow. Bonding puts some charge into orbitals that are formally empty, most often under 0.4 of an electron for each orbital and spin, but up to about 0.75 in those that point at the anions around trivalent or tetravalent Mn or Ni. So a d shell's printed occupations add up to more than its ion's count, by about 0.3 for a divalent ion in an oxide, 1 for a trivalent one, 2 for a tetravalent one, and 2 to 4.5 where it is formally empty.", "caveats": ["The formation energy isn't corrected for the coupling, since this method fits the reference for elemental W to measurements.", "The reference energies of O₂, F₂, Cl₂ and each metal with a U, and most values of U, were fitted to measured formation enthalpies, which may have included this crystal's."]}, "notes": ["The formation energy isn't corrected for the coupling, since this method fits the reference for elemental W to measurements."], "values": {"volume_Å3_per_atom": 13.22, "density_g_per_cm3": 7.7, "formation_energy_eV_per_atom": -2.617, "band_gap_eV": 3.65, "least_direct_gap_eV": 3.7, "band_gap_with_spin_orbit_eV": 3.57, "magnetic_order": "antiferromagnetic", "net_spin_moment_μB_per_formula_unit": 0.0, "largest_atomic_spin_moment_μB": 1.73}, "structure": {"cell": {"a": 8.087}, "sites": [["Ba", "8c", 0.25, 0.25, 0.25], ["Ni", "4a", 0, 0, 0], ["W", "4b", 0.5, 0.5, 0.5], ["O", "24e", 0.2615, 0, 0]], "relaxed_in": "r²SCAN+U (U = 2.4 eV on Ni and 3 eV on W)", "starting_structure": "a measured one from the Crystallography Open Database", "before_relaxation": {"space_group": "Fm-3m", "cell": {"a": 8.064}, "sites": [["Ba", "8c", 0.25, 0.25, 0.25], ["Ni", "4a", 0, 0, 0], ["W", "4b", 0.5, 0.5, 0.5], ["O", "24e", 0.253, 0, 0]]}}, "measured": ["Measured at an unlisted temperature: a = 8.064 Å (Nomura and Kawakubo, Journal of the Physical Society of Japan 17, 1771, 1962; COD 1541639). The relaxed volume is 0.9% larger. In the measured cell, the relaxed fractional coordinates put every atom within 0.07 Å of its measured place. One Ni atom's 6 nearest O in the measured crystal lie at a mean of 2.04 Å, and in the relaxed one the same atoms lie at a mean of 2.11 Å. One W atom's 6 nearest O in the measured crystal lie at a mean of 1.99 Å, and in the relaxed one the same atoms lie at a mean of 1.93 Å. Either the calculation or the measurement may be at fault, since published coordinates are often much less sure than the cell."], "notes_on_the_results": {"notes": ["Relaxed Ba₂NiWO₆: space group Fm-3m, 10 atoms in the primitive cell, 13.22 Å³ per atom, 7.70 g/cm³", "Neighbours: Ba has 12 O at 2.86 Å [BaO₁₂ cuboctahedron]. Ni has 6 O at 2.11 Å [NiO₆ octahedron]. W has 6 O at 1.93 Å [WO₆ octahedron]. O has 1 W at 1.93 Å, 1 Ni at 2.11 Å (W–O–Ni 180°) and 4 Ba at 2.86 Å. The shortest Ba–Ni distance is 3.50 Å and Ba–W 3.50 Å.", "Formation energy: −2.617 eV per atom, from bcc Ba (space group Im-3m), Ni's fitted energy, W's fitted energy and O₂'s fitted energy.", "Magnetism: antiferromagnetic, with no net moment. Spins are opposed in half of the Ni–Ni pairs at 5.72 Å and in all at 8.09 Å. The spins form alternating (111) layers, 4.7 Å apart. The moments within atomic spheres, whose radii are about 0.4 of each atom's shortest bond and so grow with it, are Ni ±1.73 μB.", "This is the lowest state found from four collinear starts. On the structure relaxed from parallel spins, rougher runs with fewer k-points give the states these energies in meV per Ni, by the share of Ni–Ni pairs that are opposed: this order (half at 5.72 Å), −11.6; 2/3 at 5.72 Å, −0.4; parallel, 0; no moments, +2527. With the full k-points, and relaxed only where that promised a gain, this state lies 11.6 meV per Ni below parallel spins. Relaxing this order promised next to no gain, so its structure is the one to which the parallel start relaxed. In the list, the state at +2527 is a metal.", "Occupations of the d shells' natural orbitals, out of 1 for each spin, with U = 2.4 eV on Ni and 3 eV on W: Ni, majority 1.00 × 3, 0.99 × 2 and minority 0.99 × 3, 0.13 × 2; W, 0.39 × 2, 0.36 × 3 in both spins.", "Band gap (r²SCAN+U): 3.65 eV, indirect. The least direct gap is 3.70 eV. That is in the zone of the magnetic cell, which is twice as large as the crystal's primitive cell and folds its bands.", "Band gap in r²SCAN+U, with spin–orbit coupling: 3.57 eV, against 3.65 eV without it.", "Spin moments in μB with the coupling (and without it, on the same k-mesh), given without their signs, and started from the ground state's own along c: Ni 1.73 (1.73). Orbital moments aren't counted."]}, "run_times": {"this_calculation": ["r²SCAN+U single point, 8 runs: from 4 s (10 atoms, 4×4×4 k-mesh, spin-polarised, light settings) to 12 s (20 atoms, 32 k-points, spin-polarised, light settings) on 4 vCPUs (AMD EPYC), summing to 73 s.", "r²SCAN+U single point (20 atoms, 256 k-points, spin-polarised): 16 s on 16 vCPUs (AMD EPYC).", "r²SCAN+U relaxation (10 atoms, 4×4×4 k-mesh, spin-polarised, 5 steps): 11 s on 4 vCPUs (AMD EPYC).", "r²SCAN+U single point with band energies, 2 runs (20 atoms, 256 k-points, spin-polarised): 17 s (bands at 39 k-points) and 22 s (bands at 33 k-points) on 16 vCPUs (AMD EPYC).", "r²SCAN+U+SOC single point with band energies (20 atoms, 36 k-points, bands at 9 k-points): 62 s on 16 vCPUs (AMD EPYC).", "Together these used 37 vCPU-minutes."]}}